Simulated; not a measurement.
{"formula": "BaNbSbO6", "space_group": "P-31c", "property": "point defect", "of": {"defect": "N on O's site"}, "method": {"name": "DD-RSH-CAM supercell at one k-point, with the atoms held where r²SCAN left them after a search in PBEsol, and corrected for its size", "program": "Our DFT code for the hybrid's energies, with VASP 6.6.1 for the search and the defect's orbitals, our DFT code for the band gap and the permittivities, and pydefect 0.10.1 for the correction", "known_error": "Four deep acceptors' levels were 0.4 to 1.2 eV deeper than measured. Those checks against measurement, and any on this hybrid's levels in the notes, took its energies from VASP, and weren't repeated with our DFT code's, which are used here."}, "notes": ["Charges from +3 to −1 were calculated, in a supercell of 72 atoms whose images lie 10.7 Å apart. There, at one mean-value k-point, away from Γ, VASP relaxed 18 defect structures with PBEsol, and then, with r²SCAN, the best at each charge that the defect held. A relaxation stops, often at its first step in the second functional, once it is predicted to gain under 4 meV more in the first or 8 meV in the second, and that gain is counted. One that runs out of steps may have up to 50 meV left. The size correction (after Kumagai and Oba) uses a static permittivity of 12.2 to 15.5 by axis.", "The remaining notes are on the crystal's structure and ground state.", "In a wide-gap oxide of Ti, V, Nb, Ta, Mo or W, the gap in r²SCAN is typically 0 to 15% below the measured edge of absorption, by our tests."], "caution": "Some of these results are doubtful; see the notes after them.", "structure": {"cell": {"a": 5.368, "c": 11.401}, "sites": [["Ba", "2b", 0, 0, 0], ["Nb", "2c", "1/3", "2/3", 0.25], ["Sb", "2d", "2/3", "1/3", 0.25], ["O", "12i", 0.0012, 0.393, 0.6523]], "relaxed_in": "r²SCAN", "starting_structure": "a calculated one from the Alexandria database"}, "values": {"host_band_gap_eV": 5.94, "stable_charges": null, "transition_levels": [{"charges": "+3/+2", "above_valence_band_eV": null, "below_conduction_band_eV": null}, {"charges": "+2/0", "above_valence_band_eV": null, "below_conduction_band_eV": null}, {"charges": "0/-1", "above_valence_band_eV": 3.42, "below_conduction_band_eV": 2.51}]}, "ground_state": {"method": "r²SCAN", "program": "our DFT code", "energy_above_hull_meV_per_atom": 47, "magnetic_order": "none"}, "notes_on_the_results": {"notes": ["VASP then ran DD-RSH-CAM on five of the defect's structures and on the perfect cell, with the atoms held. Those are the states that were stable in r²SCAN or might become so, and the hybrid hasn't tested any other charge. The valence-band top is the perfect cell's highest level, moved by r²SCAN's step from its k-point to the true top, and the gap of 5.9 eV is DD-RSH-CAM's by our DFT code. These values leave out spin–orbit coupling, which hardly changes the ground state's gap. DD-RSH-CAM's share of exact exchange falls from 100% at short range to 27% at long range, which is the inverse of the crystal's electronic permittivity, and is half way between at 0.4 Å. Where a band edge is made of d levels whose shell isn't full, DD-RSH-CAM's gap can be far too wide: by 1 to 3 eV in the monoxides from MnO to NiO (Liu et al., 2020, J. Phys.: Condens. Matter 32, 015502). In our tests it is 0.7 eV too wide in TiO₂, whose shell is empty, and in LiCoO₂, whose cobalt has no moment, it is 6.5 eV where HSE06 gives 4.2. Our DFT code then ran each of VASP's DD-RSH-CAM supercells again, with its own PAW files, starting from VASP's spins, and sought no other spin. The hybrid's energies and forces, the potentials for its size corrections and the perfect cell's levels are all our DFT code's. VASP's runs give only the shapes and heights of the defect's orbitals, which decide whether a state counts, and the atoms' shares of the spin.", "At a charge of +1 it was run only without spin, between two states that have spin. So a lower state there may have been missed, and the level that skips it isn't settled.", "The level (+2/0) isn't settled, and came out 3.00 eV above the valence-band top and 2.93 eV below the conduction-band bottom. It takes more than one electron at once (negative U), and there the charge +1 lies 0.13 eV higher. (0/−1) lies 3.42 eV above the valence-band top and 2.51 eV below the conduction-band bottom.", "At a charge of −1, it has 1 Nb at 1.90 Å, 1 Sb at 2.00 Å and 1 Ba at 2.74 Å, where O had 1 Sb at 1.99 Å, 1 Nb at 2.00 Å and 1 Ba at 2.73 Å. At a charge of 0, with one unpaired electron and 67% of the atoms' spin on one N, it has 1 Nb at 2.01 Å, 1 Sb at 2.02 Å, 1 O at 2.38 Å and 1 Ba at 2.88 Å, where O had 1 Sb at 1.99 Å, 1 Nb at 2.00 Å, 1 O at 2.51 Å and 1 Ba at 2.73 Å. At a charge of +2, with one unpaired electron and 88% of the atoms' spin on one N and one O, it has 1 O at 1.32 Å, 1 Sb at 2.03 Å and 1 Nb at 2.04 Å, where O had 1 Sb at 1.99 Å, 1 Nb at 2.00 Å and 1 Ba at 2.73 Å (of which 1 Ba is now 4.44 Å away), and lies 1.7 Å off the site. At a charge of +3, it has 1 O at 1.21 Å and 1 Nb at 2.16 Å, where O had 1 Sb at 1.99 Å, 1 Nb at 2.00 Å and 1 Ba at 2.73 Å (of which 1 Ba is now 4.64 Å away and 1 Sb is now 2.21 Å away), and lies 2.0 Å off the site, and one O atom has moved 0.8 Å away from the defect's site.", "At a charge of +3, DD-RSH-CAM leaves a force of 2.6 eV/Å, net of any in the perfect cell, on an atom, so that state might gain up to some tenths of an eV by relaxing.", "At a charge of +3 at least one starting structure didn't settle, or rearranged the whole cell, and is left out.", "No charge more positive than +3 was calculated, though it may reach one, so a level may be missing. At a charge of +3 it has moved so far that it is really an interstitial beside a vacancy. Only the nearest neighbours are listed, so longer bonds may be left out.", "In the study in r²SCAN, the last hole at a charge of +3 is bound hardly more deeply, if at all, than one that traps itself in the perfect crystal, which gains 0.80 eV with its self-interaction avoided. So it may belong or pass to the host, and that charge may not be stable.", "With two or more holes, this defect may have a lower structure than the search found, since the atoms around it can then bond or move in more ways than were tried. So the values that this is likeliest to change aren't given, and the others are for the structures that were found."]}, "run_times": {"this_property": ["Our DFT code, r²SCAN DFPT permittivity and Born charges with their ground state (18 atoms, 48 k-points, further k-points of its own for the field's response): 18 s on 16 vCPUs (AMD EPYC).", "Our DFT code, RPA@r²SCAN dielectric matrix at one q-point with its ground state (18 atoms, 4 k-points, 1,187 empty bands, 150 eV screening cutoff): 24 s on 16 vCPUs (AMD EPYC).", "Our DFT code, DD-RSH-CAM single point (18 atoms, 32 k-points): 28 s on 16 vCPUs (AMD EPYC).", "Our DFT code, r²SCAN single point (18 atoms, 48 k-points): 11 s on 4 vCPUs (AMD EPYC).", "Our DFT code, HSE06 single point (18 atoms, 32 k-points): 29 s on 16 vCPUs (AMD EPYC).", "Our DFT code, r²SCAN single point with band energies (18 atoms, 75 k-points, bands at 4 k-points): 9 s on 4 vCPUs (AMD EPYC).", "Our DFT code, r²SCAN DFPT Γ-point phonons, permittivity and Born charges with their ground state (18 atoms, 48 k-points, further k-points of its own for the field's response): 33 s on 16 vCPUs (AMD EPYC).", "pydefect, finite-size charge corrections, 27 runs: 2 to 4 s each on 4 vCPUs, summing to 70 s.", "Our DFT code, DD-RSH-CAM single point of a supercell, 6 runs (72 atoms, 1 k-point): from 2.5 min to 27 min (spin-polarised) on 4 vCPUs (Intel Xeon), summing to 65 min.", "Its runs, timed or not, include those on the perfect crystal, and the semilocal search for the defect's structures."]}}